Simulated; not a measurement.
{"material": "amorphous SiO₂/largely crystalline HfO₂ with an oxide layer of 75% Tc and 25% B", "family": "dipole layers between amorphous silica and largely crystalline hafnia", "design": {"dopant": "B", "codopant": "Tc", "share": 75}, "added_cations_1e14_per_cm2": {"B": 1.81, "Tc": 5.44}, "method": "Learned potentials made this structure. NEP89 quenched the two films, and PET-MAD relaxed them, and then, with every mass set to 25 u, melted the middle of the stack at 5000 K, held it at 3200 K for 4.5 ps, cooled it to 1400 K in 9 ps and then to 100 K, and relaxed it. r²SCAN at 500 eV (PAW, Γ point, dipole correction) then relaxed it for up to 12 steps, towards 0.12 eV/Å. Atoms tagged 0 stayed where the potentials put them, and those tagged 2 moved as one body. The undoped stacks' and crystalline oxides' values were calculated beforehand in the DFT code, with the same PAW files. A threshold shift is the vacuum step of a blank, which is the same stack with a layer of HfO₂, less this stack's. In trials with Tc alone, no chain of bonds joined the silica to the hafnia in 8 of 11 cells. The shift of such a cell is that of two separate faces with the oxide between them, and not of a bonded gate stack.", "check_against_measurements": "This method missed its check: for six elements, differences between mean shifts were 0.32 V off, where 0.25 was allowed and predicting no change gives 0.44. That supports a large change's direction, and not its size. The other quantities are unchecked. No measured shift was compared for B. No measured shift was compared for Tc.", "limits": "There is no silicon channel, gate metal or fixed charge, and the layer was put at the interface by hand. The potentials have no explicit long-range electrostatics. PET-MAD's energies favour large dipoles more than r²SCAN's do, so it probably exaggerates differences between layers. The slab's free faces can set its gap. The melt's height is fixed by an assumed volume for each oxide, which the added thickness mostly repeats.", "note": "This is one small glass. Its step scatters from glass to glass by 0.6 to 1.2 V, depending on the layer, so only the mean of many is a prediction. A state's shares are as the DFT code divides it among the atoms, and another division would give other shares.", "zero_of_the_shifts": "The blank only adds HfO₂ to HfO₂, which should shift nothing, yet its vacuum step lies 0.26 ± 0.05 V from that of the stack with no layer, for an unknown cause. So the zero of these shifts is unsure by about that much, and those from the blank were mostly more negative than the measured ones.", "r2SCAN": {"vacuum_step_hafnia_less_silica_eV": -1.645, "slab_gap_eV": 1.645, "highest_filled_state_shares": {"O": 0.95, "Si": 0.0, "Hf": 0.05, "Tc": 0.0, "B": 0.0}, "lowest_empty_state_shares": {"O": 0.49, "Si": 0.0, "Hf": 0.02, "Tc": 0.5, "B": 0.0}, "threshold_shift_V": 0.897, "largest_force_left_eV_per_angstrom": 0.811, "dopants": {"B": {"effective_coordination_number": 2.8, "oxygen_bond_angstrom": 1.358, "share_of_its_oxygens_on_Si": 0.33, "share_of_its_oxygens_on_Hf": 0.5}, "Tc": {"effective_coordination_number": 3.9, "oxygen_bond_angstrom": 1.714, "share_of_its_oxygens_on_Si": 0.0, "share_of_its_oxygens_on_Hf": 0.46}}, "Si_O_Si_bridges": 47, "oxygens_on_one_Si": 2, "O_O_bonds": 0}, "structure_from_the_learned_potentials": {"cell_angstrom": [10.5, 10.5, 31.0], "elements": "O Si Si O Si Si O O O O O O O O Si Si O Si O O Si O Si O O O O O O O O O Si Si Si Si O Si O O O O O O O O O Si Si Si O O Si O Si Si Si O O Si O Si O O O O O O O O Si O O O O Hf O Hf Hf O O Hf O O Hf O O O O O O O O O Hf O O O O Hf Hf O Hf Hf Hf O O Hf O Hf O O Hf Hf Hf O Hf O Hf Hf O Hf O O O O O O O O O O O O Hf O O Hf O O Hf Hf O O O Tc O O O O O O O O O Tc Tc O Tc O O O O O Tc O O B O O O O B Tc O O", "tags": "00111101010010011110101010000111100000111001111110000100010111100000100121211221211121122222111212121221122221222221121211111112212111122221121211111111111111111111111111111111", "positions_angstrom": [[3.792, 8.636, 7.462], [7.759, 6.128, 5.73], [9.712, 1.12, 9.197], [5.32, 9.497, 12.06], [10.429, 8.752, 8.69], [1.979, 9.437, 10.864], [2.529, 9.743, 5.533], [4.284, 5.188, 9.681], [0.84, 8.974, 7.337], [9.573, 7.39, 8.734], [9.82, 1.981, 7.865], [0.315, 0.647, 5.845], [0.946, 8.657, 9.918], [5.934, 2.507, 5.439], [5.158, 8.145, 8.204], [5.587, 0.52, 11.517], [8.002, 3.784, 11.727], [3.152, 1.144, 8.893], [4.309, 1.542, 11.651], [5.305, 6.587, 7.822], [0.476, 1.967, 11.602], [7.894, 6.068, 7.34], [4.48, 5.147, 11.295], [7.062, 10.428, 5.393], [6.219, 2.837, 9.828], [6.581, 5.103, 5.281], [7.075, 1.338, 7.591], [5.059, 8.904, 5.156], [7.426, 7.683, 5.32], [5.112, 8.271, 9.787], [3.014, 8.366, 11.468], [6.123, 0.306, 9.981], [6.602, 3.035, 11.44], [0.003, 4.905, 5.868], [1.467, 10.311, 6.618], [2.9, 5.617, 5.662], [6.392, 8.9, 7.461], [5.436, 4.038, 5.747], [3.211, 4.221, 11.748], [4.808, 6.656, 11.835], [8.688, 2.099, 9.998], [0.161, 3.307, 5.715], [8.515, 2.015, 5.542], [5.63, 4.212, 11.926], [0.518, 1.157, 10.162], [0.011, 3.482, 11.229], [2.891, 2.518, 9.736], [9.057, 3.62, 10.547], [6.079, 1.505, 8.875], [7.073, 1.446, 5.973], [10.377, 5.223, 7.467], [4.625, 1.343, 8.171], [3.629, 8.592, 5.827], [8.906, 4.875, 9.551], [6.535, 8.962, 5.822], [9.963, 1.967, 6.245], [4.356, 5.309, 8.086], [1.928, 2.088, 12.24], [9.2, 5.596, 5.147], [3.147, 2.64, 11.353], [2.947, 10.418, 9.966], [4.6, 8.198, 11.318], [9.431, 10.054, 8.88], [1.372, 5.433, 5.194], [4.016, 4.548, 5.075], [2.956, 5.472, 7.288], [5.168, 4.098, 7.362], [2.117, 0.875, 7.692], [9.711, 6.544, 14.572], [3.246, 7.139, 5.255], [9.157, 5.873, 8.32], [6.667, 1.565, 12.181], [4.325, 7.436, 25.925], [2.104, 4.635, 19.797], [0.827, 10.25, 25.88], [6.134, 10.473, 21.829], [5.769, 6.755, 20.683], [0.827, 3.63, 24.39], [4.327, 8.882, 24.403], [7.649, 8.429, 15.582], [6.079, 5.045, 23.908], [0.627, 7.834, 20.672], [7.808, 6.392, 22.048], [9.51, 6.658, 20.256], [4.326, 3.63, 24.392], [3.927, 6.559, 18.656], [2.585, 1.986, 20.47], [6.079, 10.295, 23.918], [0.826, 4.996, 25.865], [7.824, 10.25, 25.879], [7.829, 4.997, 25.865], [2.577, 5.044, 23.909], [7.888, 3.83, 22.288], [9.435, 9.133, 20.296], [0.67, 2.883, 20.102], [7.824, 2.192, 25.921], [8.205, 2.334, 18.308], [7.824, 7.437, 25.923], [6.767, 10.158, 17.62], [6.076, 6.292, 25.495], [7.801, 7.817, 20.581], [4.325, 2.19, 25.923], [0.827, 8.884, 24.405], [2.421, 5.284, 21.846], [7.893, 2.624, 20.283], [2.577, 2.515, 24.108], [9.577, 7.769, 24.113], [7.826, 8.883, 24.404], [9.575, 10.296, 23.923], [6.185, 5.064, 21.745], [6.076, 7.769, 24.112], [2.576, 10.296, 23.92], [9.576, 6.291, 25.495], [9.575, 1.048, 25.504], [2.576, 6.292, 25.495], [2.573, 9.848, 20.842], [9.48, 5.247, 21.794], [0.826, 2.192, 25.919], [9.543, 10.458, 21.801], [6.076, 1.045, 25.502], [0.611, 2.722, 18.161], [9.62, 2.268, 17.011], [2.742, 7.114, 20.981], [0.904, 3.855, 22.096], [0.675, 6.369, 22.102], [0.552, 9.069, 22.281], [5.966, 1.247, 19.987], [9.576, 2.517, 24.109], [4.33, 10.248, 25.877], [1.127, 7.651, 18.686], [4.328, 4.996, 25.865], [4.271, 1.12, 22.298], [9.482, 3.984, 20.201], [1.05, 1.128, 22.386], [4.387, 8.12, 20.399], [9.577, 5.044, 23.907], [6.075, 2.516, 24.108], [7.825, 3.631, 24.39], [2.577, 7.77, 24.113], [4.26, 4.412, 22.145], [9.546, 9.259, 15.486], [2.576, 1.047, 25.502], [7.786, 9.141, 22.271], [0.826, 7.436, 25.924], [4.628, 8.965, 22.204], [2.629, 0.787, 21.761], [9.587, 3.887, 15.708], [5.394, 7.254, 16.575], [2.097, 0.255, 17.747], [9.746, 9.46, 13.531], [1.192, 1.732, 15.612], [4.252, 9.504, 18.758], [7.775, 1.156, 21.789], [3.585, 0.264, 15.404], [4.764, 1.398, 17.584], [5.497, 0.247, 18.544], [2.039, 0.3, 16.063], [6.278, 9.265, 20.199], [0.031, 5.353, 15.433], [7.641, 5.749, 16.375], [2.809, 4.731, 16.871], [9.918, 1.411, 20.437], [1.152, 9.358, 15.513], [10.03, 1.114, 12.604], [3.322, 4.962, 18.447], [1.141, 9.938, 12.153], [7.387, 7.51, 18.483], [10.455, 10.298, 12.766], [1.356, 4.936, 14.522], [6.546, 4.016, 20.157], [9.318, 0.498, 16.241], [9.845, 8.067, 17.095], [0.336, 7.382, 17.663], [7.051, 7.271, 16.785], [0.571, 6.078, 16.979], [4.56, 3.873, 18.674]]}, "structure_after_r2SCAN": {"cell_angstrom": [10.5, 10.5, 31.0], "elements": "O Si Si O Si Si O O O O O O O O Si Si O Si O O Si O Si O O O O O O O O O Si Si Si Si O Si O O O O O O O O O Si Si Si O O Si O Si Si Si O O Si O Si O O O O O O O O Si O O O O Hf O Hf Hf O O Hf O O Hf O O O O O O O O O Hf O O O O Hf Hf O Hf Hf Hf O O Hf O Hf O O Hf Hf Hf O Hf O Hf Hf O Hf O O O O O O O O O O O O Hf O O Hf O O Hf Hf O O O Tc O O O O O O O O O Tc Tc O Tc O O O O O Tc O O B O O O O B Tc O O", "tags": "00111101010010011110101010000111100000111001111110000100010111100000100121211221211121122222111212121221122221222221121211111112212111122221121211111111111111111111111111111111", "positions_angstrom": [[3.792, 8.636, 7.462], [7.759, 6.128, 5.73], [9.712, 1.108, 9.192], [5.304, 9.497, 12.062], [10.429, 8.753, 8.69], [2.02, 9.426, 10.841], [2.529, 9.743, 5.533], [4.284, 5.182, 9.682], [0.84, 8.974, 7.337], [9.585, 7.383, 8.743], [9.82, 1.981, 7.865], [0.315, 0.647, 5.845], [0.932, 8.685, 9.933], [5.934, 2.507, 5.439], [5.158, 8.145, 8.204], [5.581, 0.519, 11.519], [8.008, 3.769, 11.713], [3.156, 1.146, 8.889], [4.3, 1.538, 11.654], [5.305, 6.587, 7.822], [0.481, 1.939, 11.597], [7.894, 6.068, 7.34], [4.493, 5.147, 11.293], [7.062, 10.428, 5.393], [6.226, 2.836, 9.823], [6.581, 5.103, 5.281], [7.075, 1.338, 7.591], [5.059, 8.904, 5.156], [7.426, 7.683, 5.32], [5.151, 8.273, 9.785], [3.03, 8.306, 11.397], [6.118, 0.307, 9.983], [6.608, 3.026, 11.434], [0.003, 4.905, 5.868], [1.467, 10.311, 6.618], [2.9, 5.617, 5.662], [6.392, 8.9, 7.461], [5.436, 4.038, 5.747], [3.222, 4.227, 11.754], [4.839, 6.65, 11.835], [8.689, 2.077, 9.998], [0.161, 3.307, 5.715], [8.515, 2.015, 5.542], [5.642, 4.211, 11.915], [0.517, 1.131, 10.161], [0.006, 3.452, 11.22], [2.883, 2.513, 9.74], [9.059, 3.606, 10.532], [6.081, 1.503, 8.874], [7.073, 1.446, 5.973], [10.377, 5.223, 7.467], [4.625, 1.343, 8.171], [3.629, 8.592, 5.827], [8.895, 4.865, 9.544], [6.535, 8.962, 5.822], [9.963, 1.967, 6.245], [4.356, 5.309, 8.086], [1.928, 2.11, 12.241], [9.2, 5.596, 5.147], [3.149, 2.648, 11.353], [2.986, 10.404, 9.944], [4.621, 8.187, 11.305], [9.428, 10.049, 8.859], [1.372, 5.433, 5.194], [4.016, 4.548, 5.075], [2.956, 5.472, 7.288], [5.168, 4.098, 7.362], [2.117, 0.875, 7.692], [11.209, 6.664, 15.266], [3.246, 7.139, 5.255], [9.157, 5.873, 8.32], [6.662, 1.561, 12.18], [5.865, 7.189, 26.519], [3.717, 4.335, 20.364], [2.368, 10.003, 26.474], [7.651, 10.212, 22.414], [7.29, 6.489, 21.252], [2.367, 3.383, 24.984], [5.868, 8.635, 24.997], [9.244, 8.3, 16.325], [7.619, 4.798, 24.502], [2.169, 7.593, 21.293], [9.338, 6.146, 22.616], [11.069, 6.426, 20.862], [5.866, 3.382, 24.986], [5.432, 6.293, 19.217], [4.089, 1.718, 21.127], [7.619, 10.048, 24.512], [2.366, 4.749, 26.459], [9.365, 10.002, 26.473], [9.369, 4.75, 26.459], [4.117, 4.797, 24.503], [9.431, 3.584, 22.87], [10.949, 8.9, 20.891], [2.176, 2.652, 20.656], [9.364, 1.945, 26.515], [9.734, 2.16, 18.903], [9.364, 7.19, 26.518], [8.226, 9.92, 18.257], [7.616, 6.045, 26.089], [9.343, 7.584, 21.167], [5.865, 1.943, 26.517], [2.367, 8.636, 24.999], [3.966, 5.006, 22.439], [9.421, 2.401, 20.858], [4.118, 2.268, 24.702], [11.117, 7.522, 24.707], [9.367, 8.636, 24.998], [11.116, 10.049, 24.517], [7.716, 4.809, 22.333], [7.616, 7.522, 24.706], [4.116, 10.049, 24.515], [11.116, 6.043, 26.089], [11.115, 0.801, 26.098], [4.116, 6.044, 26.089], [4.073, 9.588, 21.556], [11.018, 5.014, 22.389], [2.367, 1.945, 26.514], [11.062, 10.221, 22.385], [7.616, 0.797, 26.096], [2.114, 2.47, 18.724], [11.096, 2.235, 17.547], [4.281, 6.824, 21.556], [2.457, 3.587, 22.664], [2.232, 6.104, 22.707], [2.058, 8.807, 22.879], [7.378, 1.003, 20.574], [11.116, 2.27, 24.704], [5.871, 10.001, 26.471], [2.684, 7.691, 19.326], [5.868, 4.748, 26.459], [5.818, 0.843, 22.93], [11.02, 3.759, 20.783], [2.548, 0.837, 23.053], [5.916, 7.858, 21.0], [11.117, 4.797, 24.502], [7.615, 2.269, 24.703], [9.365, 3.384, 24.985], [4.117, 7.523, 24.707], [5.804, 4.14, 22.768], [10.98, 9.351, 15.833], [4.116, 0.8, 26.097], [9.31, 8.9, 22.866], [2.367, 7.189, 26.518], [6.174, 8.687, 22.799], [4.145, 0.544, 22.429], [11.03, 4.054, 16.473], [6.785, 7.454, 17.305], [3.771, 0.11, 17.455], [10.336, 9.615, 14.002], [2.464, 2.038, 16.01], [5.665, 9.316, 19.423], [9.285, 0.898, 22.317], [4.809, 0.825, 15.023], [6.211, 1.144, 18.112], [6.927, 0.032, 19.123], [3.407, 0.608, 15.906], [7.789, 9.002, 20.781], [1.545, 5.436, 16.073], [8.739, 5.64, 16.855], [4.132, 4.52, 17.474], [11.477, 1.173, 21.042], [2.401, 9.862, 15.153], [10.122, 1.068, 12.662], [4.86, 4.693, 18.971], [1.294, 9.964, 12.169], [9.042, 7.263, 19.043], [10.731, 10.352, 12.956], [2.833, 5.011, 15.107], [8.024, 3.743, 20.759], [10.711, 0.54, 16.663], [11.956, 8.445, 17.352], [2.082, 7.606, 18.145], [8.434, 7.193, 17.409], [2.092, 6.212, 17.571], [6.135, 3.633, 19.0]]}, "run_times": ["melt and quench of 2 cells with the learned potential PET-MAD, 64 runs (176 atoms): 3,810 to 7,221 s each on 4 vCPUs (AMD EPYC).", "r²SCAN relaxation, 127 runs (176 atoms): 197 to 989 s each on 16 vCPUs (AMD EPYC, Intel Xeon).", "HSE06 single point, 3 runs (176 atoms): 1,290 to 1,454 s each on 16 vCPUs (AMD EPYC, Intel Xeon)."]}